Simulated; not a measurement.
{"molecule": "CuClBr", "what": "The cross section and rate for the ionisation of bromochlorocopper by electrons, with its polarisability, in the gas", "formula": "BrClCu", "about": "Each species is calculated as one molecule in vacuum, in its lowest form found. Molecules are chosen to fill series, and some have never been made.", "series": ["The ions of MClBr, in the gas", "The ions of CuClX, in the gas", "The ions of CuCl₂₋ₙBrₙ, in the gas"], "method": {"structure": "The lowest form found of the neutral, a doublet, from starts that the learned potential OrbMol-v2 proposed. It was relaxed in ωB97X-D3(BJ), in PySCF.", "cross_section": "The binary-encounter-Bethe (BEB) model of Kim and Rudd (Phys. Rev. A 50, 3954), a formula with no fitted constant, on the binding and kinetic energies of Hartree–Fock orbitals from PySCF 2.15.1. Those are in def2-TZVP. The level with the largest share (44%) of the orbital that ωB97X-D3(BJ)'s ion lacks is moved to ωB97M-V's vertical ionisation energy, as is any that lies above that, and the others keep Hartree–Fock's energies, which are often too deep. The rates depend strongly on those levels, so they're rougher than the peak. It's the total over all the ions that a collision gives, but leaves out excitation followed by autoionisation. Orbitals of like energies are listed together. Atoms beyond Ne have that basis uncontracted, and SBKJC core potentials, after Huo and Kim (Chem. Phys. Lett. 319, 576). Ionisation from those cores is left out.", "on_G₀W₀'s_levels": "The same sum, on ωB97X-D3(BJ)'s orbitals in that basis, with their binding energies from PySCF's G₀W₀ (density-fitted, by analytic continuation), and with no level moved. Each estimates a band of the photoelectron spectrum, without spin–orbit coupling, though beyond about 20 eV a real band often breaks up into satellites. Levels that DFT puts deeper than 40 eV only keep DFT's energies, and are marked so. A level's make-up is Löwdin's, in the free atoms' orbitals. Each spin has levels of its own, which only roughly stand for the ion's multiplets.", "dipole_and_polarisability": "ωB97M-V without its VV10 term, in PySCF, with all electrons in x2c-TZVPPall and diffuse functions. The polarisability is the electronic part alone, from the dipole in small static fields."}, "checks_against_measurements": ["On 1 measured peak cross section of a transition metal's compound, BEB on Hartree–Fock's levels is off by 0.30 Å² (2.0%), but that is too few to judge. BEB on G₀W₀'s levels is off by 9.7%.", "The rates, and the cross sections away from the peak, aren't checked.", "On 23 measured first photoelectron bands of transition metals' compounds (mostly closed shells), G₀W₀ is off by a mean of 0.25 eV (2.6%) and at most 0.7 eV, which passes the limit of 5% that was set beforehand. Their deeper levels aren't checked.", "On 16 measured polarisabilities (of hydrides, halides, three metallocenes and OsO4), ωB97M-V is off by a mean of 0.31 Å³ (3.6%), which passes the limit of 6% that was set beforehand, as do its trends. It had no case like this one, so this counts as unchecked."], "vertical_ionisation_energy_eV": {"ωB97M-V": 10.58, "PBE0-D3(BJ)": 10.55, "r²SCAN-D4": 10.23, "B2GP-PLYP-D3(BJ)": 9.82, "CCSD(T)": 10.59}, "Hartree–Fock_orbitals_[binding_eV,kinetic_eV,electrons]": [[11.6, 23.4, 2, "moved to the ionisation energy"], [11.7, 21.1, 1], [11.8, 18.7, 1], [12.7, 24.4, 4], [13.0, 22.1, 2], [14.1, 35.3, 2], [20.3, 257.6, 1], [21.0, 266.5, 2], [22.1, 269.3, 2], [22.4, 260.9, 2], [23.0, 257.1, 1], [24.8, 277.6, 1], [28.1, 18.0, 2], [29.4, 22.7, 2], [98.2, 138.3, 3], [100.3, 138.7, 1], [102.8, 139.7, 2], [147.5, 72.6, 1], [150.7, 73.0, 1]], "BEB_cross_section_Å²": {"12 eV": 0.228, "15 eV": 1.59, "20 eV": 3.98, "30 eV": 6.89, "50 eV": 9.18, "70 eV": 9.57, "100 eV": 9.22, "200 eV": 7.36, "500 eV": 4.47, "1000 eV": 2.79}, "its_peak": {"eV": 70, "Å²": 9.57}, "BEB_rate_coefficient_for_Maxwellian_electrons_m³_per_s": {"kT = 2 eV": {"value": 2.1e-16, "with_the_methods'_highest_and_lowest_ionisation_energies": [2.1e-16, 2.7e-16]}, "kT = 3 eV": {"value": 2e-15, "with_the_methods'_highest_and_lowest_ionisation_energies": [2e-15, 2.3e-15]}, "kT = 5 eV": {"value": 1.4e-14, "with_the_methods'_highest_and_lowest_ionisation_energies": [1.4e-14, 1.5e-14]}, "kT = 10 eV": {"value": 7e-14, "with_the_methods'_highest_and_lowest_ionisation_energies": [7e-14, 7.4e-14]}}, "on_G₀W₀'s_levels": {"G₀W₀_levels_[binding_eV,kinetic_eV,electrons,make-up]": [[10.8, 55.5, 1, "65% Br 4p, 25% Cl 3p"], [10.9, 23.1, 1, "54% Br 4p, 42% Cl 3p"], [11.1, 49.4, 1, "67% Br 4p, 25% Cl 3p"], [11.4, 40.4, 1, "69% Br 4p, 26% Cl 3p"], [11.8, 24.6, 2, "68% Cl 3p, 30% Br 4p"], [12.1, 23.7, 1, "70% Cl 3p, 28% Br 4p"], [12.1, 99.8, 1, "41% Cu 3d, 39% Cl 3p"], [12.2, 57.6, 1, "73% Br 4p"], [12.3, 72.5, 1, "70% Cl 3p"], [12.4, 33.8, 1, "77% Br 4p"], [12.4, 84.7, 1, "63% Cl 3p, 22% Cu 3d"], [13.4, 260.3, 2, "97% Cu 3d"], [13.9, 228.3, 1, "89% Cu 3d"], [14.0, 266.8, 2, "98% Cu 3d"], [14.4, 237.7, 1, "91% Cu 3d"], [14.9, 180.6, 1, "68% Cu 3d"], [15.0, 252.8, 1, "95% Cu 3d"], [15.2, 188.9, 1, "71% Cu 3d"], [24.3, 14.7, 2, "77% Br 4s, 21% Cl 3s"], [24.7, 17.5, 2, "72% Cl 3s"], [82.7, 137.6, 4, "100% Cu 3p", "DFT's"], [84.2, 138.2, 2, "100% Cu 3p", "DFT's"], [127.1, 72.2, 2, "100% Cu 3s", "DFT's"]], "BEB_cross_section_Å²": {"12 eV": 0.19, "15 eV": 1.6, "20 eV": 3.89, "30 eV": 6.88, "50 eV": 9.44, "70 eV": 10.1, "100 eV": 9.98, "200 eV": 8.37, "500 eV": 5.3, "1000 eV": 3.35}, "its_peak": {"eV": 79, "Å²": 10.1}, "BEB_rate_coefficient_for_Maxwellian_electrons_m³_per_s": {"kT = 2 eV": 2.1e-16, "kT = 3 eV": 2e-15, "kT = 5 eV": 1.3e-14, "kT = 10 eV": 7e-14}, "agreement": "Its first level, at 10.85 eV, is 3% above ωB97M-V's vertical ionisation energy. Its peak is 6% above that on Hartree–Fock's levels, and its rate at kT = 3 eV is 1% below theirs."}, "in_ωB97M-V": {"dipole_moment_D": 0.75, "mean_polarisability_Å³": 12.5}, "atoms_in_ωB97X-D3(BJ)_Å": "Cu 0.000 0.000 0.000; Cl -0.955 1.137 1.431; Br 1.006 -1.248 -1.484", "run_times": ["ωB97X-D3(BJ) relaxations of a neutral species, with its vibrations, and its single points in four functionals and with spin–orbit coupling, and its ions at that structure, its Hartree–Fock orbitals and its dipole in small fields, in PySCF (3 atoms): 584 s on 4 vCPUs (AMD EPYC).", "ωB97X-D3(BJ) single points of a neutral and its cation, with the neutral's Hartree–Fock orbitals and G0W0 levels, in PySCF (3 atoms): 132 s on 4 vCPUs (Intel Xeon)."]}